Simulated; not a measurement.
{"formula": "PrInO3", "space_group": "Pnma", "property": "lattice thermal conductivity", "of": {"temperature_K": 600}, "method": {"name": "the phonons' Boltzmann equation with three-phonon, four-phonon and isotope scattering, and wave-like tunnelling between branches, on forces from r²SCAN", "program": "Our DFT code, phono3py 4.13 and FourPhonon 1.3, with our own scripts for the force constants", "known_error": "In our test of r²SCAN near 300 K on 7 crystals with such strongly damped phonons, it was typically a factor of 1.4 from the measured value, and mostly too low."}, "notes": ["The crystal is taken as perfectly ordered, and any mixing of its elements on one kind of site, as in a solid solution, would usually lower the conductivity, and greatly if their masses differ widely.", "The conductivity is a mean over directions, for the perfect lattice as it is at 0 K, whether or not that survives to this temperature.", "The force constants were fitted to the forces in 70 randomly displaced supercells, with Born charges found by perturbation theory in our DFT code with r²SCAN.", "The strongest bonds set the cubic forces' share, which says little of a loosely held atom.", "The carriers' medians are weighted by the heat that each mode carries, and that of the free path needn't be the product of the other two. These medians follow whichever modes still carry the heat, so more scattering can raise them.", "Branches are counted from the lowest at each wavevector.", "The phonons' mesh has 315 wavevectors, and a listed mode's share of the heat is that of all its equivalent wavevectors together. The modes nearest Γ also stand for the longer waves that the mesh misses, so their shares, and those of the lowest frequencies, depend on the mesh. The four-phonon rates are sampled at random, so the lifetime and share of a mode that is scattered mostly that way can be far off.", "Tunnelling between branches is in the conductivity, and is left out of the shares of the heat and of the medians.", "The 4f levels of Pr, which scatter phonons and hold heat in a real crystal, are left out.", "An element's sites are numbered in the order in which the structure lists them.", "Wavevectors q are in the reciprocal axes of the conventional cell.", "Our tests of these vibrations against measurement had no crystal with a partly filled 4f shell in the core.", "The remaining notes are on the crystal's structure and ground state.", "Pr is calculated as trivalent, with its 4f electrons held in the core, so their moment and levels are left out. Its PAW file is pslibrary's, regenerated with an added f projector that was set by agreement with VASP.", "Pr's filled 4f level can really lie above the anions' bands, and narrow the gap greatly.", "The gap in r²SCAN is usually too narrow, unless a real 4f level lies inside it."], "caution": "Some of these results are doubtful; see the notes after them.", "values": {"conductivity_W_per_m_K": 2.1, "conductivity_by_axis_W_per_m_K": {"a": 2.2, "b": 2.0, "c": 2.2}, "isotopically_pure_conductivity_W_per_m_K": 2.1, "conductivity_in_100_nm_grains_W_per_m_K": 1.8, "conductivity_by_axis_within_one_100_nm_grain_W_per_m_K": {"a": 1.8, "b": 1.8, "c": 1.8}, "frequency_below_which_heat_is_carried_in_100_nm_grains_cm-1": {"50%": 61, "90%": 368}, "percent_of_heat_by_the_lowest_three_branches_in_100_nm_grains": 59, "lattice_thermal_diffusivity_mm2_per_s": 0.75, "isochoric_heat_capacity_MJ_per_m3_K": 2.83, "heat_carriers": {"median_free_path_nm": 16, "median_speed_km_per_s": 2.7, "median_lifetime_ps": 5.5, "percent_of_heat_capacity_that_carries_half_the_heat": 0.38}, "frequency_below_which_heat_is_carried_cm-1": {"50%": 56, "90%": 301}, "percent_of_heat_by_frequency_cm-1": {"0 to 50": 47, "50 to 100": 25, "100 to 150": 7, "150 to 200": 6, "200 to 250": 3, "250 to 300": 1, "300 to 350": 2, "350 to 400": 2, "400 to 450": 2, "over 450": 5}, "percent_of_heat_by_branch": {"1": 20, "2": 19, "3": 29, "4": 2, "5": 1, "6": 1, "7 to 60": 28}, "modes_that_carry_the_most_heat": [{"branch": 3, "at": "q = (1/7, 0, 0)", "equivalent_wavevectors": 2, "frequency_cm-1": 48, "speed_km_per_s": 5.7, "lifetime_ps": 17, "percent_of_heat": 6.9}, {"branch": 3, "at": "q = (0, 0, 1/9)", "equivalent_wavevectors": 2, "frequency_cm-1": 38, "speed_km_per_s": 5.7, "lifetime_ps": 20, "percent_of_heat": 6.2}, {"branch": 3, "at": "q = (1/7, 1/5, 0)", "equivalent_wavevectors": 4, "frequency_cm-1": 67, "speed_km_per_s": 5.4, "lifetime_ps": 7.0, "percent_of_heat": 4.4}, {"branch": 3, "at": "q = (0, 1/5, 1/9)", "equivalent_wavevectors": 4, "frequency_cm-1": 57, "speed_km_per_s": 5.0, "lifetime_ps": 6.7, "percent_of_heat": 3.5}, {"branch": 1, "at": "q = (0, 0, 1/9)", "equivalent_wavevectors": 2, "frequency_cm-1": 19, "speed_km_per_s": 2.8, "lifetime_ps": 39, "percent_of_heat": 2.9}, {"branch": 1, "at": "q = (1/7, 0, 1/9)", "equivalent_wavevectors": 4, "frequency_cm-1": 29, "speed_km_per_s": 2.7, "lifetime_ps": 18, "percent_of_heat": 2.7}, {"branch": 3, "at": "q = (1/7, 0, 1/9)", "equivalent_wavevectors": 4, "frequency_cm-1": 60, "speed_km_per_s": 5.5, "lifetime_ps": 4.4, "percent_of_heat": 2.7}, {"branch": 3, "at": "q = (0, 1/5, 0)", "equivalent_wavevectors": 2, "frequency_cm-1": 43, "speed_km_per_s": 5.0, "lifetime_ps": 8.3, "percent_of_heat": 2.7}], "heat_capacity_weighted_anharmonic_linewidth_percent_of_frequency": 7.9, "cubic_forces_at_classical_thermal_displacements_percent_of_harmonic": 23, "four_phonon_percent_of_heat_carrying_phonons_scattering": 21, "tunnelling_percent_of_conductivity": 30}, "structure": {"cell": {"a": 5.958, "b": 8.205, "c": 5.676}, "sites": [["Pr", "4c", 0.0606, 0.25, 0.4812], ["In", "4a", 0, 0, 0], ["O", "4c", 0.4526, 0.25, 0.6182], ["O", "8d", 0.1971, 0.5618, 0.6945]], "relaxed_in": "r²SCAN", "starting_structure": "a calculated one from the Materials Project"}, "ground_state": {"method": "r²SCAN", "program": "our DFT code", "energy_above_hull_meV_per_atom": 0, "magnetic_order_without_4f_moments": "none"}, "notes_on_the_results": {"notes": ["The conductivity would be 22% higher without four-phonon scattering, and unchanged in the relaxation-time approximation.", "Our own correction for the longest sound waves, which phono3py's mesh samples poorly, gives 13% of the conductivity.", "The grains' walls are taken to scatter every phonon. The conductivity in grains includes 0.64 W/(m K) of tunnelling, which was calculated again with the walls' scattering added to the modes' widths. The values by axis within one grain include tunnelling.", "Tunnelling isn't calculated again for the mean values without four-phonon scattering and with one isotope of each element, but is held at 0.63 W/(m K).", "By the fitted force constants, the lowest optical mode at Γ is 71 cm⁻¹, with 53% of its kinetic energy on Pr, 24% on O (23% on O2) and 23% on In; and the lowest mode of the waves that double the cell, at q = (0, 1/2, 0), is 57 cm⁻¹, moving the atoms mostly along c, with 49% of its kinetic energy on Pr, 36% on In and 16% on O (12% on O2). A mode can be low because its atoms are heavy, so these shares needn't show which atom is held most loosely.", "At 600 K its phonons are strongly damped. Heat then also shifts their frequencies, which is left out, and can change the value by a third or more.", "A separate calculation of its harmonic spectrum, by frozen waves, found no imaginary mode at its own wavevectors.", "The remaining notes are on the crystal's structure and ground state.", "Learned potentials relaxed some other structures of this formula and put them higher, and DFT didn't calculate them, so one may still be lower."]}, "run_times": {"this_property": ["Drawing of randomly displaced supercells: 2 s on 4 vCPUs (AMD EPYC).", "Our DFT code, r²SCAN single point, 72 runs: from 8 s (100 atoms, 2 k-points) to 35 s (100 atoms, 2×2×2 k-mesh) on 16 vCPUs, summing to 19 min.", "Our DFT code, r²SCAN single point, 2 runs (60 atoms, 4 k-points): 18 to 21 s each on 4 vCPUs (AMD EPYC).", "Our DFT code, r²SCAN DFPT permittivity and Born charges with their ground state (20 atoms, 36 k-points, 144-point k-mesh for the field's response in a reduced basis): 7.0 min on 4 vCPUs (Intel Xeon 6975P-C).", "phono3py and FourPhonon, phonon Boltzmann transport with three-phonon scattering and randomly sampled four-phonon processes, after a fit of force constants to given forces (20 atoms, 315 three-phonon q-points): 4.9 min on 16 vCPUs (AMD EPYC).", "Together these used 6.8 vCPU-hours."]}}